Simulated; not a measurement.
{"formula": "KH", "space_group": "Fm-3m", "property": "electronic permittivity and Born charges", "method": {"name": "HSE06 perturbation theory, with the ions held, on the structure from r²SCAN", "program": "dft", "known_error": "In our tests of HSE06 on 19 crystals without moments, the electronic permittivity was typically 2% from the measured one, and at worst 35% too low."}, "notes": ["The indices and the reflectance, at normal incidence, hold well below the gap and above the vibrations, and the polarisability is by Clausius and Mossotti's relation.", "The structure's stability wasn't tested in HSE06.", "The remaining notes are on the crystal's structure and ground state.", "The gap in r²SCAN is typically 20 to 30% too narrow, by our tests."], "caution": "The crystal's structure or ground state is in some doubt; see the notes after the results.", "structure": {"cell": {"a": 5.658}, "sites": [["K", "4a", 0, 0, 0], ["H", "4b", 0.5, 0.5, 0.5]], "relaxed_in": "r²SCAN", "starting_structure": "a measured one from the Crystallography Open Database"}, "values": {"electronic_permittivity": 2.56, "refractive_index": 1.6, "principal_refractive_indices": [1.601, 1.601, 1.601], "birefringence": 0.0, "reflectance_below_the_gap": 0.053, "electronic_polarisability_Å3_per_formula_unit": 3.71, "electronic_permittivity_tensor": [[2.56, 0, 0], [0, 2.56, 0], [0, 0, 2.56]], "born_charges_e": [{"site": "K", "mean": 0.98}, {"site": "H", "mean": -0.98}]}, "measured": ["Measured: refractive index 1.453 (at 589 nm, 298 K).", "Measured: refractive index 1.453 (cubic, at 589 nm)."], "ground_state": {"method": "r²SCAN", "program": "dft", "energy_above_hull_meV_per_atom": 0, "magnetic_order": "none"}, "notes_on_the_results": {"notes": ["The remaining notes are on the crystal's structure and ground state.", "Learned potentials relaxed some other structures of this formula and put them higher, and DFT didn't calculate them, so one may still be lower."]}, "run_times": {"this_property": ["HSE06 single point (2 atoms, 4×4×4 k-mesh): 5 s on 16 vCPUs (AMD EPYC).", "HSE06 DFPT permittivity and Born charges with their ground state (2 atoms, 4×4×4 k-mesh, 4×4×4 k-mesh for the field's response in a reduced basis, 8×8×8 k-mesh for the sum of the electric susceptibility, 3×3×3 k-mesh for the exact exchange in that response): 15 s on 16 vCPUs (AMD EPYC).", "Together these used 5.3 vCPU-minutes."]}}